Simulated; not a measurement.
{"material": "amorphous Ge₂₇Sb₇Se₅₆Te₁₀", "family": "infrared chalcogenide glasses", "design": {"base": "Se", "second": "Ge", "second_percent": 27, "third": "Te", "third_percent": 10, "fourth": "Sb", "fourth_percent": 7}, "nominal_atomic_percent": {"Ge": 27.0, "Sb": 7.0, "Se": 56.0, "Te": 10.0}, "method": "A learned potential (a NEP) cooled 6 melts of about 100 atoms (starting temperature 1200 K) at 0.7 K/ps, under 0.3 GPa, and another, PET-MAD, annealed them. r²SCAN+rVV10 then relaxed each glass's atoms and volume at 0 K. The melts were cooled under a load, which was chosen to bring six trial glasses near their measured densities. So fast a quench leaves more disorder than a real glass has, and the composition may really crystallise or unmix. VASP then calculated the cells in r²SCAN+rVV10 at one k-point, without spin. A cell counts as relaxed if no force is over 0.15 eV/Å. A learned potential proposes how the ions follow a strain or a field, and directions in which it slides are pinned. That can leave one cell's modulus a fifth too high. The moduli are Voigt's averages, an upper bound. Neighbours are counted within 0.4 Å of the sum of their covalent radii but not across four-membered rings, and their means are over the atoms. The mean bond length averages each kind of bond's median. The formation energy is from the elements' crystals and molecules, whose runs had their own cutoff and k-meshes, with no correction. The electrons' responses are plain r²SCAN's. The spectrum is of independent electrons on a finer mesh, with the empty bands raised by HSE06's shift. Tauc's line is fitted where α is 100,000 to 400,000 per cm. The index is at 1550 nm, from that spectrum alone. The index leaves out the defects' absorption, below the Tauc gap or under 0.25 eV in r²SCAN. A nearly gapless cell's index can be a fifth from the others'.", "check_against_measurements": {"summary": "Against measurements on chalcogenide films and glasses, this method's mean error, and its root-mean-square error in a change, were: density 3% low and 4% (32 cases, and 1 with no value); Young's modulus 14% low and 20% (32 cases); index 7% high and 11% (18 cases); dielectric constant κ 4% high and 24% (8 cases, and 2 with no value); Tauc gap 22% low and 29% (27 cases). Over amorphous materials of all sorts, they were 1% high and 2% for 50 bond lengths, and 1% high and 13% for 53 coordination numbers. Between like materials the Tauc gap did no better than predicting no change. There were too few cases to judge dielectric constant κ. No formation energy or thermal conductivity was compared.", "properties": {"density": {"bar": "met", "least_change_taken_as_resolved": "10%"}, "Young's modulus": {"bar": "missed, with an error in a change of 20%, against a bar of 13% and 44% for predicting no change", "least_change_taken_as_resolved": "22%"}, "refractive index": {"bar": "missed, with an error in a change of 11%, against a bar of 3.5% and 22% for predicting no change", "least_change_taken_as_resolved": "13%"}, "mean bond length": {"bar": "missed, with an error in a change of 2.7% among films, against a bar of 2% and 22% for predicting no change", "least_change_taken_as_resolved": "4%"}, "mean coordination number": {"bar": "missed, with an error in a change of 13% (15% among films), against a bar of 10% and 69% for predicting no change", "least_change_taken_as_resolved": "17%"}}, "failed": {"Tauc gap, between like materials": "an error in a change of 29%, against a bar of 9% and 24% for predicting no change"}}, "remarks": ["Tauc's line is fitted to the cells' mean r²SCAN spectrum of independent electrons, raised by that much, where α is 100,000 to 400,000 cm⁻¹."], "density_g_per_cm3": {"mean": 4.532, "standard_error": 0.034, "cells": 6}, "youngs_modulus_gpa": {"mean": 17.385, "standard_error": 0.904, "cells": 6}, "refractive_index": {"mean": 2.793, "standard_error": 0.05, "cells": 4}, "static_dielectric_constant": {"mean": 11.498, "standard_error": 0.917, "cells": 4}, "tauc_gap_ev": {"mean": 1.311, "standard_error": 0.054, "cells": 4}, "mean_coordination": {"mean": 2.62, "standard_error": 0.007, "cells": 6}, "mean_bond_length_angstrom": {"mean": 2.461, "standard_error": 0.002, "cells": 6}, "formation_energy_ev_per_atom": {"mean": -0.163, "standard_error": 0.002, "cells": 6}, "reuss_lower_bound_on_youngs_modulus_gpa": 15.55, "neighbours": {"Ge": {"Ge": {"number": 0.037, "median_distance_angstrom": 2.532}, "Se": {"number": 3.42, "median_distance_angstrom": 2.385}, "Te": {"number": 0.414, "median_distance_angstrom": 2.616}}, "Sb": {"Ge": {"number": 0.071, "median_distance_angstrom": 2.721}, "Sb": {"number": 0.048, "median_distance_angstrom": 2.931}, "Se": {"number": 2.429, "median_distance_angstrom": 2.625}, "Te": {"number": 0.5, "median_distance_angstrom": 2.866}}, "Se": {"Ge": {"number": 1.649, "median_distance_angstrom": 2.385}, "Sb": {"number": 0.304, "median_distance_angstrom": 2.625}, "Se": {"number": 0.024, "median_distance_angstrom": 2.344}, "Te": {"number": 0.06, "median_distance_angstrom": 2.581}}, "Te": {"Ge": {"number": 1.117, "median_distance_angstrom": 2.616}, "Sb": {"number": 0.35, "median_distance_angstrom": 2.866}, "Se": {"number": 0.333, "median_distance_angstrom": 2.581}, "Te": {"number": 0.367, "median_distance_angstrom": 2.765}}}, "spectrum": {"note": "Near and below the gap it includes the defect states that so fast a quench leaves.", "photon_energy_ev": [0.3, 0.8, 1.3, 1.8, 2.3, 2.8, 3.3, 3.8, 4.3], "epsilon_2": [0.0, 0.008, 0.188, 1.719, 3.817, 5.83, 7.042, 7.612, 7.934]}, "notes_on_the_results": {"remarks": ["HSE06's highest filled and lowest empty levels at Γ, which may be a defect's, lie 1.30, 0.78, 1.30, 1.45 eV apart in the cells. It puts the six levels on each side of the gap 0.48 eV further apart, on average, than r²SCAN does.", "The cells' own indices are 2.782, 2.858, 2.875, 2.652, and those cells' mean density is 4.542 g/cm³."]}, "run_times": ["melt and quench on a learned NEP in LAMMPS, and an anneal on PET-MAD-S 1.6, 6 runs (98 to 102 atoms): 1,030 to 1,077 s each on 4 vCPUs (AMD EPYC).", "r²SCAN+rVV10 relaxation in VASP, 6 runs (98 to 102 atoms): 949 to 1,748 s each on 16 vCPUs (AMD EPYC, Intel Xeon).", "r²SCAN response to a field in VASP, 4 runs (98 to 102 atoms): 1,381 to 2,532 s each on 16 vCPUs (AMD EPYC, Intel Xeon).", "r²SCAN+rVV10 force constants in VASP, 4 runs (98 to 102 atoms): 379 to 595 s each on 16 vCPUs (AMD EPYC, Intel Xeon).", "r²SCAN+rVV10 elastic constants in VASP, 6 runs (98 to 102 atoms): 771 to 1,339 s each on 16 vCPUs (AMD EPYC).", "HSE06 levels in VASP, 4 runs (98 to 102 atoms): 203 to 320 s each on 16 vCPUs (AMD EPYC, Intel Xeon).", "r²SCAN optical spectrum in VASP, 4 runs (98 to 102 atoms): 357 to 1,023 s each on 16 vCPUs (AMD EPYC, Intel Xeon)."]}